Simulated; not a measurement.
{"formula": "BaO", "space_group": "P6_3/mmc", "property": "band gap", "method": {"name": "HSE06, without phonons or spin–orbit coupling, but for the values that name the coupling", "program": "dft", "known_error": "In our tests on 150 semiconductors to which it gave 1 to 4 eV, HSE06 missed the measured gap by 0.3 eV on average, and was up to about 1 eV too narrow in ionic ones."}, "structure": {"cell": {"a": 4.519, "c": 5.552}, "sites": [["Ba", "2c", "1/3", "2/3", 0.25], ["O", "2d", "1/3", "2/3", 0.75]], "relaxed_in": "r²SCAN+rVV10", "starting_structure": "a calculated one from the Materials Project"}, "values": {"band_gap_eV": 3.49, "gap_type": "direct", "valence_top_at": "Γ", "conduction_bottom_at": "Γ", "least_direct_gap_eV": 3.49, "band_gap_with_spin_orbit_eV": 3.47}, "measured": ["Measured on BaO (Fm-3m): band gap 3.8 eV.", "Measured on BaO (phase not stated): band gap 3.8 eV (123 to 303 K).", "Measured on BaO (NaCl structure, Fm-3m): band gap 3.98 eV (2 K, direct, at X).", "Measured on BaO (NaCl type, Fm-3m): smallest direct gap 3.98 eV (single crystal, 2 K, direct gap at X point)."], "ground_state": {"method": "r²SCAN+rVV10", "program": "dft", "energy_above_hull_meV_per_atom": 69, "band_gap_eV": 2.39, "magnetic_order": "none"}, "notes_on_the_results": {"notes": ["The valence bands are as high at K, to within 0.01 eV.", "The gap with spin–orbit coupling is HSE06's, less the 0.02 eV that the coupling takes from the gap in r²SCAN on this structure.", "The remaining notes are on the crystal's structure and ground state.", "The crystal's relaxation began in space group P6_3mc with 4 atoms in the primitive cell, and ended within 0.03 Å of the higher symmetry of space group P6_3/mmc.", "The crystal lies 69 meV per atom above another structure of this formula, a measured one (COD 9008599) in space group Fm-3m."]}, "run_times": {"this_property": ["HSE06 single point with band energies (4 atoms, 100 k-points, bands at 3 k-points): 6 s on 16 vCPUs (AMD EPYC).", "r²SCAN single point, 2 runs (4 atoms): 5 s (100 k-points) and 5 s (448 k-points) on 4 vCPUs (AMD EPYC).", "r²SCAN single point with band energies, 2 runs (4 atoms, 100 k-points): 6 s (bands at 6 k-points) and 7 s (bands at 72 k-points) on 4 vCPUs (AMD EPYC).", "r²SCAN+SOC single point with band energies (4 atoms, 100 k-points, with a search for the band edges over many further k-points): 5 s on 16 vCPUs (AMD EPYC).", "Together these used 4.5 vCPU-minutes.", "Of these, the runs added for a study of the band edges with spin–orbit coupling (methods run: r²SCAN, r²SCAN+SOC) used 2.9 vCPU-minutes.", "A calculation may also rest on runs that weren't added for it."]}}